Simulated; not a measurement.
{"step": "TaCp(CO)3* → TaCp(CO)2* + CO*", "abbreviations": {"Cp": "cyclopentadienyl, C5H5"}, "face": "ε-TaN(10-11)", "about": "Part of a network of reactions for the thermal atomic layer deposition of TaN on itself. The slab was cut from the crystal at rev-vdW-DF2's lattice (a = 5.210, c = 2.913 Å), and is 9.2 Å thick, with its lowest 58% of atoms held and N outermost. In rev-vdW-DF2 it had the lowest surface energy of 12 endings with the film's own formula, of 4 low-index faces that aren't polar, each in its smallest cell. In rev-vdW-DF2's tests of this slab with Cl, CO and an adatom, a finer k-mesh than the energies' moved an energy of adsorption by up to 0.02 eV (0.7%), a wider cell (where the site was the same) by 0.006 eV (0.3%), and more held layers by 0.03 eV (1.1%), where the percentages are of those energies' mean size. Vibrations are taken on a rigid slab, so by the reduced mass the stretch of a bond to one of its N, other than H's, can be a quarter or more too low. The film is taken to be this form of the crystal, though it may grow in another, or be amorphous.", "method": "Plane-wave PAW DFT in our DFT code. rev-vdW-DF2 made the structures and vibrations, from starts that learned potentials proposed, and r²SCAN+rVV10, optB88-vdW and RPBE are single points on those structures. optB88-vdW is close kin to rev-vdW-DF2, so their agreement shows little, and RPBE has no dispersion, so it binds large fragments too weakly. A star marks what is adsorbed. Each fragment is alone in its cell on a clean face, where a film that grows is crowded and rough. Energies are electronic, with no zero-point energy unless they say so. The slab is Ta84N84, with its lowest 98 atoms held, in a cell of 1.96 nm² by 27.5 Å, with a dipole correction. Its k-mesh is 2×2 shifted for structures and 2×2 shifted for energies, which are extrapolated from a Gaussian smearing of 0.2 eV. Each energy had a search for lower electronic states. rev-vdW-DF2's also tested for a magnet, and the other methods have spin only where it found one. Wavenumbers are with the slab held still, so by the reduced mass the stretch of a bond to one of its atoms is too low, by up to about half where that atom is much the lighter. Reactants and products are each at their lowest found, and apart, from runs that aren't among those timed here. Atoms count as bonded within 1.22 times the sum of their covalent radii plus 0.1 Å, and hollows of different stacking aren't told apart.", "search": "The learned potential PET-MAD began 18 scans and 40 guesses with the bonds half made, and refined the lowest, which it also tried at 24 other places. Another learned potential climbed from 32 copies of the lowest tops. DFT tried 3 of the lowest paths, and a lower one may exist. Moves between sites and conformers are taken to be faster than the step. One calculator jumped between all these structures, which is the likely cause of any warning on its trajectory's energy.", "known_errors": ["Against 15 barriers of small molecules on Ru, Rh, Ir and NiAl, derived from measurements (three are those of functionals that match molecular beams, one of them RPBE), the mean absolute error was 0.41 eV (46% of the mean size) in rev-vdW-DF2, 0.50 (55%) in r²SCAN+rVV10, 0.35 (39%) in optB88-vdW and 0.16 (18%) in RPBE. On average rev-vdW-DF2 put the 7 from the gas 0.56 eV (77%) too low, the 5 splittings on the surface 0.29 eV (31%) too low and the 3 recombinations 0.28 eV (22%) too high. In rev-vdW-DF2, 29 differences between them of over 0.2 eV (0.87 on average) were 58% off, and 86% had the right sign. So rev-vdW-DF2 missed our pass mark (0.2 eV and 25%, with differences under 50% off and 85% right in sign). RPBE met it. Trends between faces are barely tested. No measured case had a halogen, a precursor or a large ligand, or was on Mo or a silicide.", "In all 26 whole reactions that were checked against tabulated enthalpies (of metal halides, carbonyls and RuO₄), all four methods put the way from the gaseous precursor to the film too far uphill, by a mean 1.6 to 1.9 eV a molecule (47% to 57% of the mean size). Their spread doesn't show this error, and how it's shared among the steps is unknown.", "A random 162 steps were searched again on PET-MAD alone, about three times as hard and from another seed. In rev-vdW-DF2 its top was over 0.1 eV lower (about 14% of a typical barrier) in 24, and that much higher in 11. Only 10 of the lower ones were converged saddles that lead to the products, and those were at most 0.5 eV lower.", "As a test of the program alone, VASP made r²SCAN+rVV10 single points on the same structures for 1099 steps of smaller fragments without spin. Its barriers differed from our DFT code's by a mean 0.004 eV (0.6% of their mean size), and by at most 0.03."], "outcome": "The top is a saddle that was converged on DFT's forces, with a negative curvature along its mode. DFT relaxations from its two sides gave the structures before and after it. Those could stop at 0.05 eV/Å, so either may be a shelf and no true minimum. The Ta–C distance is already 3.07 Å in the minimum before this saddle, which is past what counts as a bond. ", "top_above_the_reactants_eV": {"r²SCAN+rVV10": 0.37, "optB88-vdW": 0.24, "RPBE": 0.11}, "reaction_energy_eV": {"rev-vdW-DF2": -0.35, "r²SCAN+rVV10": -0.3, "optB88-vdW": -0.37, "RPBE": -0.55, "range": "0.25 eV, 64% of their mean size (0.07 eV without RPBE)", "signs": "agree"}, "rates": {"about": "By transition-state theory, at kT/h over the highest in free energy of the top and the two sides, with no tunnelling, diffusion or count of equivalent paths. Where two fragments meet, a constant is per site, and is to be multiplied by both coverages. The adsorbate's atoms vibrate harmonically on a rigid slab, with imaginary modes and those under 50 cm⁻¹ raised to that, which understates the entropy of what is loosely bound.", "°C": [200, 300, 400], "forward": {"rev-vdW-DF2_zero_point_change_to_the_top_eV": 0.01, "rev-vdW-DF2_prefactor_over_the_top_at_300_°C_per_s": "9.6e+12", "log10_rate_constant_per_s": {"rev-vdW-DF2": [10.4, 10.9, 11.3], "r²SCAN+rVV10": [8.9, 9.6, 10.2], "optB88-vdW": [10.3, 10.9, 11.2], "RPBE": [11.7, 11.9, 12.1], "range": [2.8, 2.3, 1.9], "range_without_RPBE": [1.5, 1.3, 1.1]}}, "backward": {"rev-vdW-DF2_zero_point_change_to_the_top_eV": -0.03, "rev-vdW-DF2_prefactor_over_the_top_at_300_°C_per_s": "6.4e+12", "log10_rate_constant_per_s": {"rev-vdW-DF2": [6.9, 8.0, 8.7], "r²SCAN+rVV10": [5.9, 7.2, 8.0], "optB88-vdW": [6.6, 7.8, 8.5], "RPBE": [6.0, 7.3, 8.1], "range": [1.0, 0.8, 0.7], "range_without_RPBE": [1.0, 0.8, 0.7]}}}, "in_rev-vdW-DF2": {"apart": {"TaCp(CO)3*": "Ta to 1 N and 3 Ta; C to 3 Ta (×2); O to 2 Ta (×2); C to 2 Ta; O to 1 Ta", "TaCp(CO)2*": "Ta to 2 N and 4 Ta; C to 2 Ta (×2); O to 1 Ta (×2)", "CO*": "C to 3 Ta; O to 2 Ta"}, "along_the_path": {"before": {"eV_against_the_top_on_the_structures_mesh": -0.08, "parting_Ta1–C16_Å": 3.07, "bonded": "Ta to 2 N and 4 Ta; C to 2 Ta (×2); O to 1 Ta; C to 3 Ta; O to 2 Ta"}, "top": {"eV_against_the_top_on_the_structures_mesh": 0.0, "parting_Ta1–C16_Å": 3.56, "bonded": "Ta to 2 N and 4 Ta; C to 2 Ta (×2); O to 1 Ta; C to 3 Ta; O to 2 Ta"}, "after": {"eV_against_the_top_on_the_structures_mesh": 0.0, "parting_Ta1–C16_Å": 3.69, "bonded": "Ta to 2 N and 4 Ta; C to 2 Ta (×2); O to 1 Ta; C to 3 Ta; O to 2 Ta"}}, "at_the_top": {"bonds_to_the_slab_Å": {"Ta1–N(s)": [2.13, 2.19], "Ta1–Ta(s)": [2.88, 3.03, 3.3, 3.32], "C12–Ta(s)": [2.33, 2.43], "C14–Ta(s)": [2.25, 2.29], "O15–Ta(s)": [2.08], "C16–Ta(s)": [2.12, 2.4, 2.5], "O17–Ta(s)": [2.13, 2.24]}, "own_bonds_Å": {"Ta1–C2": 2.43, "Ta1–C4": 2.44, "C2–C4": 1.42, "Ta1–C6": 2.42, "C4–C6": 1.43, "Ta1–C8": 2.41, "C6–C8": 1.42, "Ta1–C10": 2.39, "C2–C10": 1.43, "C8–C10": 1.43, "Ta1–C12": 2.46, "C12–O13": 1.21, "Ta1–C14": 2.08, "C14–O15": 1.32, "C16–O17": 1.38}, "bader_charge_e": -2.19, "bader_charges_e": {"Ta1": 1.8, "C2": -0.12, "C4": -0.13, "C6": -0.16, "C8": -0.14, "C10": -0.15, "C12": 0.2, "O13": -1.09, "C14": -0.22, "O15": -1.1, "C16": -0.31, "O17": -1.14}, "work_function_eV": {"clean": 4.27, "with_it": 4.31}, "d_band_centre_of_the_bonded_atoms_when_clean_eV": 0.92, "largest_move_of_a_slab_atom_Å": 0.16, "wavenumbers_cm-1": "60 70 74 112 131 140 147 168 175 177 247 299 309 319 334 358 364 373 406 413 439 500 518 598 603 613 818 823 831 834 837 908 913 968 1003 1009 1053 1060 1118 1206 1248 1351 1362 1417 1428 1581 3135 3141 3148 3154 3161", "structure_Å": "Ta1 0.00 0.00 1.17; C2 -0.79 -0.85 3.30; H3 -1.75 -1.35 3.34; C4 0.47 -1.46 3.07; H5 0.65 -2.52 2.90; C6 1.46 -0.44 3.05; H7 2.53 -0.58 2.88; C8 0.81 0.80 3.29; H9 1.29 1.78 3.33; C10 -0.58 0.55 3.42; H11 -1.36 1.30 3.58; C12 -0.08 2.45 1.00; O13 -0.21 3.26 1.88; C14 -2.01 -0.32 0.75; O15 -3.16 -0.56 1.35; C16 3.46 -0.38 0.44; O17 3.53 0.98 0.62; Ta(s) -1.16 -1.02 -1.26; Ta(s) -1.54 2.19 -0.79; Ta(s) 2.17 -1.48 -0.84; N(s) -0.05 0.74 -0.89; Ta(s) 1.77 1.84 -0.46; N(s) 0.35 -1.81 0.09; Ta(s) -3.84 0.08 -0.50; Ta(s) 4.57 0.93 -1.24; Ta(s) 5.34 -1.74 -0.48"}}, "notes": ["Whatever has over nine atoms other than H is in a wider cell than the rest. Each energy is taken against its own cell's clean slab."], "doubts": ["Some of these results are doubtful; see the notes after them."], "notes_on_the_results": {"doubts": ["TaCp(CO)2* has a pose 0.38 eV lower in rev-vdW-DF2 that counts as broken, though its Ta–C distance is only 2.97 Å, so its energy depends on where a bond is taken to end.", "On a rigid slab the saddle has no imaginary mode, so its lowest one is left out of the rates."]}, "run_times": ["a search for a fragment's poses with the learned potential PET-MAD (185 atoms): 3,249 s on 16 vCPUs (Intel Xeon).", "a search for a step's saddles with the learned potential PET-MAD (185 atoms): 4,554 s on 16 vCPUs (Intel Xeon).", "rev-vdW-DF2 search for a saddle and its ends in our DFT code, with the learned potential PET-MAD choosing the steps, 5 runs (185 atoms): 2,681 to 35,392 s each on 16 vCPUs (Intel Xeon).", "rev-vdW-DF2 relaxation of a slab in our DFT code (168 atoms): 202 s on 16 vCPUs (Intel Xeon).", "a run of our DFT code that needed more memory, 2 runs (168 to 185 atoms): 312 to 397 s each on 16 vCPUs (AMD EPYC, Intel Xeon).", "rev-vdW-DF2 single point on a slab in our DFT code, with a search for lower electronic states, 2 runs (168 to 185 atoms): 890 to 2,507 s each on 32 vCPUs (AMD EPYC, Intel Xeon).", "r²SCAN+rVV10 single point on a slab in our DFT code, with a search for lower electronic states, 2 runs (168 to 185 atoms): 1,000 to 1,581 s each on 16 vCPUs (Intel Xeon).", "optB88-vdW single point on a slab in our DFT code, with a search for lower electronic states, 2 runs (168 to 185 atoms): 294 to 496 s each on 16 vCPUs (Intel Xeon).", "RPBE single point on a slab in our DFT code, with a search for lower electronic states, 2 runs (168 to 185 atoms): 431 to 655 s each on 16 vCPUs (Intel Xeon).", "rev-vdW-DF2 single point on a slab in our DFT code, with a search for lower electronic states (168 atoms): 192 s on 16 vCPUs (AMD EPYC).", "searches for saddles and their ends with a learned potential, and not DFT (185 atoms): 47 s on one shared H100.", "rev-vdW-DF2 force constants of an adsorbate by finite differences in our DFT code, 3 runs (185 atoms): 3,754 to 8,519 s each on 16 vCPUs (AMD EPYC, Intel Xeon)."]}